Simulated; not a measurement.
{"reaction": "[Ce(H₂O)₉]⁴⁺ + HO₂⁻ ⇌ [Ce(HO₂)(H₂O)₇]³⁺ + 2 H₂O", "what": "Binding of HO₂⁻, to give Ce(IV) with 1 × peroxide, at a net charge of +3", "ligand": {"name": "peroxide", "as_a_neutral_molecule": "H₂O₂", "SMILES_without_its_movable_protons,_and_with_its_donors_numbered": "[O-:1][O-:2]"}, "about": "An equilibrium in water at 25 °C and infinite dilution, of the sort that decides what wet etches, cleans and polishes dissolve and keep in solution. A complex here has one central atom, and is given in its lowest form found, with whatever number of bound waters that has. Ions and ligands are crossed to fill series, so many of these species would really precipitate, polymerise or react further, or form too slowly to be seen, and none of that is considered.", "series": ["Binding of HO₂⁻, to give M(IV) with 1 × peroxide, at a net charge of +3", "Binding of L, with a charge of −1, to give Ce(IV) with 1 × L, at a net charge of +3", "Binding of HO₂⁻, to give Ce(IV) with n × peroxide, at a net charge of +4 − n"], "method": {"solvent": "There are two models of the water, both inside a continuum. The fuller one gives each solute 12 explicit outer waters, beyond any that are bound to its centre. The other has no outer waters. The continuum has no hydrogen bonds, and hydrates small or highly charged ions too weakly, so without outer waters a reaction that neutralises charge is often too favourable by many powers of ten.", "structures": "The learned potential OrbMol-v2, with a cheap continuum and corrections from DFT, searched the number of bound waters, the donors, the protons' places, the shape and the conformation. The lowest forms were then relaxed in B3LYP-D4 by PySCF, in C-PCM water with SMD's radii, with def2-SVP on H to F, def2-TZVP on heavier atoms (less the main groups' f functions), and diffuse functions on N, chalcogens and halogens. They were ranked by their free energy in ωB97M-V, the main method, less 8 kJ/mol for each bound water, which is our estimate of its gain from outer waters. The lowest was given outer waters, as were any close second and any likely form with one or two more bound waters, which may last only among outer ones. The lowest of those was then taken, by that method and the potential's vibrations, or by DFT's own where those were in doubt. It's used in every method. The model with no outer waters uses the form from which that cluster was begun, which needn't be its own lowest. Except under its clusters, a species is described below as it is with no outer waters.", "outer_waters": "The learned potential searched about 250 arrangements of the outer waters on that form, and B3LYP-D4 relaxed the whole of the likeliest cluster in which the solute keeps its protons and ligands. Its vibrations are from one-sided differences of DFT's forces, less the potential's estimate of their anharmonic error. A solute X has the chemical potential of X(H₂O)₁₂, less that of (H₂O)₁₂ at a twelfth of the liquid's concentration. One minimum so stands for the liquid's many arrangements. Bound waters may come off as it relaxes, which leaves more than 12 outer ones, and those further ones are subtracted at water's own chemical potential. The solute's conformation isn't searched again among the waters, so it may keep an inner hydrogen bond that they would really open. A free ligand, or an ion with only water's ligands, usually has the mean of two or three independent searches. Any CCSD(T) value with outer waters is ωB97M-V's, plus what CCSD(T) changes in the reaction without them, in which each proton is for this counted as H₃O⁺ less H₂O. There is none if a species has another form among the waters.", "free_energies": "All methods share the terms for nuclear motion: a rigid rotor with B3LYP-D4's unscaled harmonic vibrations, from differences of its forces, with Grimme's free-rotor entropy for modes under about 100 cm⁻¹. Small imaginary wavenumbers, which waters' nearly free turns often give, count as real. The terms include the spin's multiplicity and the symmetry number, which for a complex and its clusters is that of its donors on the nearest ideal polyhedron, halved if it's chiral and its ligand isn't. A linear complex has the whole molecule's, if that is larger. Other forms, conformers and orbital degeneracy aren't counted. Solutes are at 1 mol/L, and water is the pure liquid.", "stand_ins": "So it searched again, with a closed-shell element standing in for the centre, for the outer waters of [Ce(H₂O)₉]⁴⁺, and for the forms and outer waters of [Ce(HO₂)(H₂O)₇]³⁺. DFT relaxed both results with the real element, and the second was taken if it was clearly lower or a new form.", "energies": "Final energies are single points by PySCF, in the def2-TZVPD basis with density fitting, in SMD's continuum of water at 25 °C, with SMD18's radii for Br and I and at least 2 Å for each metal. Elements past Kr have def2's scalar-relativistic core potentials, and there is no other relativity, no spin–orbit coupling and no counterpoise correction. The second continuum is C-PCM, with 1.2 times the van der Waals radii (1.32 Å for H, and at least 2.4 Å for metals) and no surface tensions. The values in a vacuum are on the same structures. There most ions with two or more negative charges don't bind their last electrons, which only the basis holds in. Ce has def2-TZVP, with no diffuse functions.", "water": "With outer waters, a water molecule's chemical potential is the step from (H₂O)₁₂ to (H₂O)₁₃, by the means of about 16 searches of each. Without them, it's that of one molecule in the continuum, at 55.34 mol/L.", "properties": "Charges, spins and Wiberg's bond orders are of ωB97M-V's orbitals in SMD, in intrinsic atomic orbitals that are built on the free atoms' Hartree–Fock orbitals. The frontier levels are that calculation's too, where the lowest empty one is often a diffuse state, and the dipole is about the centre of mass.", "tests": "Of 464 species that were searched again with twice the starts, 13 came out over 14 kJ/mol lower with outer waters, which is 2.5 powers of ten in a constant, and 13 as much higher. The largest fall was 25 kJ/mol. Of 925 searches of outer waters on ions that had several, 1 ended over 25 kJ/mol above their middle one, or the lower of two. Such a stray is left out, but wouldn't be noticed in a complex with a ligand, which nearly always has only one. In 189 reactions with no outer waters, ωB97M-V/def2-QZVPPD was 2.9 kJ/mol from the main method on average (4.2% of their free energies' mean size). In 189 reactions with no outer waters, ωB97M-V by Psi4 was 0.9 kJ/mol from the main method on average (1.3% of their free energies' mean size).", "runs": "The runs below include those on rival forms, whose warnings needn't apply to the forms that are used."}, "results": [{"model": "with 12 outer waters", "equation": "[Ce(H₂O)₉]⁴⁺ + HO₂⁻ ⇌ [Ce(HO₂)(H₂O)₇]³⁺ + 2 H₂O", "known_error": "Against 553 binding constants that were measured, or follow from measured constants, ωB97M-V's values with 12 outer waters were 2.5 powers of ten off on average (50% of their mean size), with a mean error of +1.8. The other methods' average misses were: PBE0-D3(BJ) 3.3, r²SCAN-D4 2.9, CCSD(T) 2.5 (on 131). Between like-charged cases that differ only in the ion or the ligand, the 2741 changes were off by 67% of their measured mean size, and 92% of the 1754 of a power of ten or more had the right sign. Within one oxidation state, the 2708 changes were off by 67% of their measured mean size, and 92% of the 1736 of a power of ten or more had the right sign. The check of ωB97M-V, whose marks were 2 powers of ten, 50% and 85%, was missed. For the 172 with a ligand that we class, like this one, as binding by two donors, the mean error was +2.3, with a standard deviation of 1.8. For the 3 with this case's charges, the mean error was +0.4. Too few have this ion or this ligand to give an error for those.", "scatter": "Independent searches of one solute's outer waters scatter by about 6 kJ/mol, which here is a standard deviation of about 1.4 in the value.", "log₁₀ K of binding": {"ωB97M-V": 15.0, "PBE0-D3(BJ)": 17.6, "r²SCAN-D4": 15.9}, "agreement": "The 3 methods agree in sign, and span 2.6, or 17% of ωB97M-V's value. They share the structures and the model of the water, whose errors aren't in that spread."}, {"model": "with no outer waters", "equation": "[Ce(H₂O)₉]⁴⁺ + HO₂⁻ ⇌ [Ce(HO₂)(H₂O)₇]³⁺ + 2 H₂O", "known_error": "Against 553 binding constants that were measured, or follow from measured constants, ωB97M-V's values with no outer waters were 9.3 powers of ten off on average (185% of their mean size), with a mean error of +9.3. The other methods' average misses were: PBE0-D3(BJ) 10.0, r²SCAN-D4 10.1, LC-ωPBE-D3(BJ) 10.4, CCSD(T) 9.1 (on 188). Between like-charged cases that differ only in the ion or the ligand, the 2741 changes were off by 121% of their measured mean size, and 93% of the 1754 of a power of ten or more had the right sign. Within one oxidation state, the 2708 changes were off by 120% of their measured mean size, and 93% of the 1736 of a power of ten or more had the right sign. The check of ωB97M-V, whose marks were 2 powers of ten, 50% and 85%, was missed. For the 172 with a ligand that we class, like this one, as binding by two donors, the mean error was +9.8, with a standard deviation of 4.6. For the 3 with this case's charges, the mean error was +13.9. Too few have this ion or this ligand to give an error for those.", "log₁₀ K of binding": {"ωB97M-V": 30.9, "PBE0-D3(BJ)": 33.1, "r²SCAN-D4": 33.3, "LC-ωPBE-D3(BJ)": 33.8}, "agreement": "The 4 methods agree in sign, and span 2.9, or 9% of ωB97M-V's value. They share the structures and the model of the water, whose errors aren't in that spread.", "in_another_continuum": {"ωB97M-V in C-PCM": 44.5}}], "free_energy's_parts_kJ_per_mol": {"ωB97M-V energy in a vacuum": -1696.0, "ωB97M-V SMD solvation": 1549.1, "B3LYP-D4 nuclear motion, with spin and symmetry": -29.2, "total with no outer waters": -176.2, "ωB97M-V change to the model with outer waters": 90.5, "total with 12 outer waters": -85.7}, "species": [{"species": "[Ce(H₂O)₉]⁴⁺", "spin": "singlet", "coordination_number": 9, "shape": "tricapped trigonal prismatic", "bonds_to_the_centre": [{"donor": "H₂O", "B3LYP-D4_lengths_Å": [2.429, 2.435, 2.435, 2.436, 2.44, 2.449, 2.452, 2.456, 2.459], "ωB97M-V_bond_orders": [0.47, 0.47, 0.47, 0.47, 0.46, 0.46, 0.44, 0.44, 0.44]}], "ωB97M-V_charges_e": {"Ce": 1.57, "H₂O, on average": 0.27}, "most_positive_proton": {"on": "O", "ωB97M-V_charge_e": 0.445, "B3LYP-D4_bond_length_Å": 0.973}, "ωB97M-V_levels_eV": {"highest filled": -12.824, "lowest empty": -3.709}, "ωB97M-V_dipole_D": 1.84, "ωB97M-V_SMD_solvation_energy_kJ_per_mol": -3161.9, "B3LYP-D4_zero_point_energy_kJ_per_mol": 577.0, "symmetry_number": 6, "searched": {"relaxations by the learned potential": 264, "constitutions ranked by DFT": 10, "forms that DFT began to relax": 6}, "other_forms": [{"form": "[Ce(H₂O)₈]⁴⁺", "spin": "singlet", "shape": "square antiprismatic", "donors": {"H₂O": 8}, "free_energy_above_it_with_no_outer_waters_kJ_per_mol": {"ωB97M-V": 5.7, "PBE0-D3(BJ)": -0.1, "r²SCAN-D4": 8.8, "LC-ωPBE-D3(BJ)": -2.1}}], "forms_compared_with_outer_waters": {"about": "Each is from its own search, and as DFT left it. Their free energies are by ωB97M-V and the learned potential's vibrations, and are unsure by about 10 kJ/mol. ", "forms": [{"form": "[Ce(H₂O)₉]⁴⁺", "spin": "singlet", "shape": "tricapped trigonal prismatic", "donors": {"H₂O": 9}, "free_energy_kJ_per_mol": 0}, {"form": "[Ce(H₂O)₈]⁴⁺", "spin": "singlet", "shape": "square antiprismatic", "donors": {"H₂O": 8}, "free_energy_kJ_per_mol": 7}]}, "its_clusters_with_outer_waters": [{"hydrogen_bonds_given_to_the_outer_waters": 18, "hydrogen_bonds_taken_from_them": 1, "ωB97M-V_charge_on_them_e": 1.22, "B3LYP-D4_bonds_to_the_centre_Å": {"H₂O": [2.387, 2.39, 2.406, 2.432, 2.459, 2.478, 2.481, 2.488, 2.496]}, "ωB97M-V_chemical_potential_less_that_with_no_outer_waters_kJ_per_mol": -79.1}, {"hydrogen_bonds_given_to_the_outer_waters": 18, "hydrogen_bonds_taken_from_them": 1, "ωB97M-V_charge_on_them_e": 1.19, "B3LYP-D4_bonds_to_the_centre_Å": {"H₂O": [2.365, 2.428, 2.446, 2.448, 2.453, 2.468, 2.47, 2.48, 2.505]}, "ωB97M-V_chemical_potential_less_that_with_no_outer_waters_kJ_per_mol": -78.7}]}, {"species": "HO₂⁻", "spin": "singlet", "the_ligands'_movable_protons_are_on": {"O": 1}, "most_positive_proton": {"on": "O", "ωB97M-V_charge_e": 0.394, "B3LYP-D4_bond_length_Å": 0.971}, "ωB97M-V_most_negative_donor's_charge_e": -0.85, "ωB97M-V_levels_eV": {"highest filled": -8.121, "lowest empty": 1.699}, "ωB97M-V_dipole_D": 3.72, "ωB97M-V_SMD_solvation_energy_kJ_per_mol": -365.7, "B3LYP-D4_zero_point_energy_kJ_per_mol": 34.9, "symmetry_number": 1, "searched": {"relaxations by the learned potential": 88, "constitutions ranked by DFT": 1, "forms that DFT began to relax": 3}, "its_clusters_with_outer_waters": [{"hydrogen_bonds_given_to_the_outer_waters": 1, "hydrogen_bonds_taken_from_them": 5, "ωB97M-V_charge_on_them_e": -0.4, "ωB97M-V_chemical_potential_less_that_with_no_outer_waters_kJ_per_mol": -34.4}, {"hydrogen_bonds_given_to_the_outer_waters": 1, "hydrogen_bonds_taken_from_them": 5, "ωB97M-V_charge_on_them_e": -0.4, "ωB97M-V_chemical_potential_less_that_with_no_outer_waters_kJ_per_mol": -32.3}, {"hydrogen_bonds_given_to_the_outer_waters": 1, "hydrogen_bonds_taken_from_them": 4, "ωB97M-V_charge_on_them_e": -0.36, "ωB97M-V_chemical_potential_less_that_with_no_outer_waters_kJ_per_mol": -36.6}]}, {"species": "[Ce(HO₂)(H₂O)₇]³⁺", "spin": "singlet", "coordination_number": 9, "shape": "distorted capped square antiprismatic", "bonds_to_the_centre": [{"donor": "O of HO₂", "B3LYP-D4_lengths_Å": [2.157], "ωB97M-V_bond_orders": [1.06]}, {"donor": "OH of HO₂", "B3LYP-D4_lengths_Å": [2.484], "ωB97M-V_bond_orders": [0.38]}, {"donor": "H₂O", "B3LYP-D4_lengths_Å": [2.459, 2.469, 2.474, 2.476, 2.501, 2.507, 2.529], "ωB97M-V_bond_orders": [0.41, 0.41, 0.41, 0.41, 0.38, 0.38, 0.36]}], "ωB97M-V_charges_e": {"Ce": 1.49, "HO₂": -0.11, "H₂O, on average": 0.23}, "the_ligands'_movable_protons_are_on": {"O, bound to the centre": 1}, "most_positive_proton": {"on": "O", "ωB97M-V_charge_e": 0.442, "B3LYP-D4_bond_length_Å": 0.972}, "ωB97M-V_levels_eV": {"highest filled": -11.145, "lowest empty": -2.477}, "ωB97M-V_dipole_D": 14.76, "ωB97M-V_SMD_solvation_energy_kJ_per_mol": -1916.8, "B3LYP-D4_zero_point_energy_kJ_per_mol": 484.7, "symmetry_number": 1, "searched": {"relaxations by the learned potential": 528, "constitutions ranked by DFT": 72, "forms that DFT began to relax": 15}, "other_forms": [{"form": "[Ce(HO₂)(H₂O)₈]³⁺", "spin": "singlet", "shape": "bicapped square antiprismatic", "donors": {"O of HO₂": 1, "OH of HO₂": 1, "H₂O": 8}, "the_ligands'_movable_protons_are_on": {"O, bound to the centre": 1}, "free_energy_above_it_with_no_outer_waters_kJ_per_mol": {"ωB97M-V": 18.4, "PBE0-D3(BJ)": 23.9, "r²SCAN-D4": 13.9, "LC-ωPBE-D3(BJ)": 25.6}}, {"form": "[Ce(HO₂)(H₂O)₆]³⁺", "spin": "singlet", "shape": "square antiprismatic", "donors": {"OH of HO₂": 1, "O of HO₂": 1, "H₂O": 6}, "the_ligands'_movable_protons_are_on": {"O, bound to the centre": 1}, "free_energy_above_it_with_no_outer_waters_kJ_per_mol": {"ωB97M-V": 8.5, "PBE0-D3(BJ)": 3.1, "r²SCAN-D4": 11.1, "LC-ωPBE-D3(BJ)": 0.9}}], "B3LYP-D4_harmonic_wavenumbers_cm⁻¹": "66i 28i 39 63 71 78 92 96 106 108 118 125 127 130 137 141 157 162 166 179 190 214 221 241 249 253 265 272 290 302 321 326 332 344 360 384 452 470 474 482 503 513 521 552 602 950 1358 1541 1555 1556 1556 1561 1564 1571 3600 3732 3734 3737 3738 3740 3740 3742 3812 3815 3820 3820 3822 3822 3823", "B3LYP-D4_atoms_Å": "Ce 0.000 0.000 0.000; O 1.389 1.603 0.394; O 0.884 2.179 -0.801; O -0.084 -2.379 -0.683; O -1.613 1.767 0.632; O -1.241 0.326 -2.097; O -2.270 -0.954 0.471; O 1.699 -0.265 -1.854; O 1.980 -1.146 1.012; O -0.242 -0.134 2.453; H 1.562 1.967 -1.479; H 0.590 -2.670 -1.320; H -0.928 -2.747 -0.991; H -1.502 2.648 0.238; H -2.549 1.531 0.516; H -1.774 1.136 -2.162; H -1.824 -0.402 -2.372; H -2.748 -1.298 -0.302; H -2.286 -1.667 1.132; H 1.341 -0.592 -2.696; H 2.458 -0.835 -1.644; H 2.819 -0.658 0.984; H 2.182 -2.048 0.715; H -1.109 0.067 2.845; H 0.089 -0.929 2.903", "forms_compared_with_outer_waters": {"about": "Each is from its own search, and as DFT left it. Their free energies are by ωB97M-V and the learned potential's vibrations, and are unsure by about 10 kJ/mol. ", "forms": [{"form": "[Ce(HO₂)(H₂O)₇]³⁺", "spin": "singlet", "shape": "tricapped trigonal prismatic", "donors": {"O of HO₂": 1, "OH of HO₂": 1, "H₂O": 7}, "the_ligands'_movable_protons_are_on": {"O, bound to the centre": 1}, "free_energy_kJ_per_mol": 0}, {"form": "[Ce(HO₂)(H₂O)₈]³⁺", "spin": "singlet", "shape": "bicapped square antiprismatic", "donors": {"O of HO₂": 1, "OH of HO₂": 1, "H₂O": 8}, "the_ligands'_movable_protons_are_on": {"O, bound to the centre": 1}, "free_energy_kJ_per_mol": 13}]}, "its_clusters_with_outer_waters": [{"hydrogen_bonds_given_to_the_outer_waters": 13, "hydrogen_bonds_taken_from_them": 1, "ωB97M-V_charge_on_them_e": 0.88, "B3LYP-D4_bonds_to_the_centre_Å": {"O of HO₂": [2.181], "OH of HO₂": [2.508], "H₂O": [2.44, 2.441, 2.465, 2.469, 2.486, 2.498, 2.539]}, "ωB97M-V_chemical_potential_less_that_with_no_outer_waters_kJ_per_mol": -40.9}], "the_first_cluster's_B3LYP-D4_atoms_Å": "Ce 0.000 0.000 0.000; O 1.794 1.201 -0.311; O 1.170 1.616 -1.521; O -0.478 -2.372 0.323; O -1.016 2.262 0.174; O -1.271 0.079 -2.110; O -2.357 -0.270 0.683; O 1.245 -1.155 -1.831; O 1.972 -1.068 1.190; O -0.084 0.372 2.410; H 1.568 1.029 -2.200; H 0.095 -3.062 -0.101; H -1.405 -2.692 0.157; H -1.748 2.371 -0.480; H -1.414 2.399 1.069; H -1.838 0.887 -2.147; H -1.881 -0.681 -2.229; H -3.099 -0.143 0.044; H -2.664 -0.953 1.327; H 0.663 -1.753 -2.366; H 1.964 -1.736 -1.490; H 1.731 -1.487 2.031; H 2.402 -1.778 0.652; H -0.780 1.026 2.678; H -0.266 -0.482 2.870; O -1.497 -5.936 0.005; H -1.341 -6.344 0.873; H -1.839 -6.657 -0.548; O -2.940 2.201 -1.771; H -3.683 1.582 -1.590; H -3.258 2.854 -2.412; O -4.394 -0.008 -1.127; H -5.297 -0.214 -0.841; H -4.097 -0.767 -1.674; O 2.891 -2.930 -0.541; H 2.260 -3.678 -0.645; H 3.779 -3.272 -0.722; O -2.957 -2.146 -2.340; H -3.024 -2.708 -1.527; H -3.537 -2.548 -3.005; O -2.894 -3.526 -0.015; H -3.215 -3.253 0.871; H -2.538 -4.439 0.062; O -0.570 -2.239 3.115; H -0.037 -2.836 3.662; H -0.384 -2.476 2.179; O -1.853 2.360 2.771; H -2.777 2.177 2.998; H -1.560 3.107 3.354; O -3.214 -2.229 2.409; H -2.368 -2.330 2.905; H -3.899 -2.036 3.067; O 0.664 -4.447 -1.008; H 0.305 -4.089 -1.851; H -0.008 -5.084 -0.680; O -0.357 -2.965 -3.107; H -1.294 -2.722 -2.932; H -0.291 -3.118 -4.061; O -0.896 4.394 4.297; H -0.776 4.158 5.231; H -1.455 5.187 4.316"}], "run_times": ["a search by a learned potential (OrbMol-v2, with a cheap continuum), with single points by B3LYP-D4 in C-PCM water in PySCF, 4 runs (3 to 31 atoms): 18 to 1,348 s each on 8 vCPUs (AMD EPYC).", "relaxation of the likeliest forms by B3LYP-D4 in C-PCM water, in PySCF, 5 runs (28 to 31 atoms): 444 to 1,593 s each on 16 vCPUs (AMD EPYC).", "a search by a learned potential (OrbMol-v2, with a cheap continuum), with single points and forces by B3LYP-D4 in C-PCM water in PySCF, 3 runs (31 atoms): 611 to 1,049 s each on 8 vCPUs (AMD EPYC).", "relaxation of the likeliest forms by B3LYP-D4 in C-PCM water, in PySCF, 2 runs (3 atoms): 17 to 31 s each on 4 vCPUs (AMD EPYC).", "vibrations by B3LYP-D4 in C-PCM water, in PySCF, 2 runs (3 atoms): 5 to 7 s each on 4 vCPUs (AMD EPYC).", "def2-TZVPD single points in PySCF, in four functionals in SMD water, and in ωB97M-V also in C-PCM and a vacuum, 6 runs (3 to 25 atoms): 11 to 1,342 s each on 4 vCPUs (AMD EPYC, Intel Xeon).", "def2-TZVPD single points in PySCF, in four functionals in SMD water, and in ωB97M-V also in C-PCM and a vacuum, 6 runs (28 to 31 atoms): 669 to 1,428 s each on 8 vCPUs (AMD EPYC, Intel Xeon).", "vibrations by B3LYP-D4 in C-PCM water, in PySCF, 5 runs (22 to 28 atoms): 863 to 2,035 s each on 16 vCPUs (AMD EPYC).", "a search of outer waters by a learned potential (OrbMol-v2, with a cheap continuum), 9 runs (39 to 64 atoms): 526 to 1,985 s each on 32 vCPUs (AMD EPYC, Intel Xeon).", "relaxation with outer waters by B3LYP-D4 in C-PCM water, in PySCF, 11 runs (61 to 64 atoms): 1,048 to 2,461 s each on 32 vCPUs (AMD EPYC, Intel Xeon).", "a search of outer waters by a learned potential (OrbMol-v2, with a cheap continuum), with a closed-shell stand-in for the centre, 6 runs (61 to 64 atoms): 1,114 to 2,277 s each on 32 vCPUs (AMD EPYC, Intel Xeon).", "relaxation with outer waters in PySCF, with no result as it ran out of memory: 476 s on 16 vCPUs (AMD EPYC).", "relaxation with outer waters by B3LYP-D4 in C-PCM water, in PySCF (64 atoms): 1,196 s on 60 vCPUs (AMD EPYC).", "def2-TZVPD single points in PySCF, in three functionals in SMD water, 6 runs (61 to 64 atoms): 1,288 to 2,083 s each on 32 vCPUs (AMD EPYC, Intel Xeon).", "vibrations with outer waters by B3LYP-D4 in C-PCM water, in PySCF, 15 runs (39 to 64 atoms): 663 to 4,375 s each on 32 vCPUs (AMD EPYC, Intel Xeon).", "relaxation with outer waters by B3LYP-D4 in C-PCM water, in PySCF, 3 runs (39 atoms): 289 to 474 s each on 16 vCPUs (AMD EPYC, Intel Xeon).", "def2-TZVPD single points in PySCF, in three functionals in SMD water, 3 runs (39 atoms): 1,070 to 1,214 s each on 8 vCPUs (AMD EPYC).", "a search by a learned potential (OrbMol-v2, with a cheap continuum and a closed-shell stand-in for the centre), with single points and forces by B3LYP-D4 in C-PCM water in PySCF (31 atoms): 1,713 s on 8 vCPUs (AMD EPYC)."]}